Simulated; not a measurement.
{"fragment": "SiH3OCH(CH2N(CH3)2)(CH3)", "formula": "SiC5H15NO", "face": "NiSi₂(111)", "about": "Part of a network of reactions for the thermal atomic layer deposition of NiSi2 on itself. The slab was cut from the crystal at rev-vdW-DF2's lattice (a = 5.437 Å), and is 10.9 Å thick, with its lowest 50% of atoms held and Si outermost. In rev-vdW-DF2 it had the lowest surface energy of 18 endings of 9 low-index faces that aren't polar, each in its smallest cell, at chemical potentials midway between those of the film's equilibria with its two neighbouring solids. In rev-vdW-DF2's tests of this slab with Cl, CO and an adatom, a finer k-mesh than the energies' moved an energy of adsorption by up to 0.02 eV (2.5%), a wider cell (where the site was the same) by 0.009 eV (1.1%), and more held layers by 0.01 eV (1.2%), where the percentages are of those energies' mean size.", "method": "Plane-wave PAW DFT. rev-vdW-DF2 made the structures and vibrations, from starts that learned potentials proposed, and r²SCAN+rVV10, optB88-vdW and RPBE are single points on those structures. optB88-vdW is close kin to rev-vdW-DF2, so their agreement shows little, and RPBE has no dispersion, so it binds large fragments too weakly. A star marks what is adsorbed. Each fragment is alone in its cell on a clean face, where a film that grows is crowded and rough. Energies are electronic, with no zero-point energy unless they say so. The slab is Ni36Si72, with its lowest 54 atoms held, in a cell of 1.15 nm² by 30 Å, with a dipole correction. Its k-mesh is 2×2 shifted for structures and 3×3 shifted for energies, which are extrapolated from a Gaussian smearing of 0.2 eV. Each energy had a search for lower electronic states. rev-vdW-DF2's also tested for a magnet, and the other methods have spin only where it found one. Free molecules and solids were relaxed in rev-vdW-DF2 too, in cells and meshes of their own, and each method has one cutoff for them and the slab. Atoms count as bonded within 1.22 times the sum of their covalent radii plus 0.1 Å, and hollows of different stacking aren't told apart. Wavenumbers are with the slab held still, so by the reduced mass the stretch of a bond to one of its atoms is too low, by up to about half where that atom is much the lighter.", "search": "The learned potential PET-MAD relaxed 112 starts, which were made by bringing the free molecule down onto the face, so a form that lies behind a barrier isn't among them. It then tried 96 changes to the lowest. Another learned potential relaxed 144 more starts. DFT relaxed 7 of the proposed structures. Its state came from none of those searches' starts, but from a second search or a saddle's descent.", "known_errors": ["Against 9 binding energies of H, O and small molecules on Ru, Rh and Ir, derived from measurements, the mean absolute error was 0.33 eV (29% of the mean size) in rev-vdW-DF2, 0.49 (43%) in r²SCAN+rVV10, 0.33 (29%) in optB88-vdW and 0.29 (25%) in RPBE. In rev-vdW-DF2, all of them were too strong. RPBE's error is mostly that of NH₃ and two alkanes, which it binds too weakly or not at all. In rev-vdW-DF2, 7 differences between them of over 0.2 eV (0.61 on average) were 25% off, and 100% had the right sign. So rev-vdW-DF2 missed our pass mark (0.2 eV and 25%, with differences under 50% off and 85% right in sign). Trends between faces are barely tested. No measured case had a halogen, a precursor or a large ligand, or was on Mo or a compound.", "A random 75 early fragments were searched again, about three times as hard and from another seed. In rev-vdW-DF2 that found a state over 0.1 eV lower (3% of a mean formation energy) in 6 of them, by at most 0.8 eV. The larger ones among them had had about 50 to 65 starts on PET-MAD, where later ones have 112."], "first_starts_that_became_something_else_on_PET-MAD": {"cyclo[CH(CH3)CH2N(CH3)2SiH3O]*": 29, "cyclo[CH(CH3)CH2N(CH3)2SiH2O]* + H*": 10}, "adsorption_energy_eV": {"reaction": "SiH3OCH(CH2N(CH3)2)(CH3)(g) → SiH3OCH(CH2N(CH3)2)(CH3)*", "rev-vdW-DF2": -1.09, "r²SCAN+rVV10": -1.21, "optB88-vdW": -1.2, "RPBE": 0.16, "range": "1.37 eV, 150% of their mean size (0.12 eV without RPBE)", "signs": "differ, but only by RPBE's"}, "formation_energy_eV": {"reaction": "5 CH4(g) + NH3(g) + H2O(g) + SiH4(g) → SiH3OCH(CH2N(CH3)2)(CH3)* + 7 H2(g)", "rev-vdW-DF2": 2.74, "r²SCAN+rVV10": 3.15, "optB88-vdW": 2.54, "RPBE": 5.42, "range": "2.88 eV, 83% of their mean size (0.61 eV without RPBE)", "signs": "agree"}, "desorption": {"about": "Whole, by detailed balance with an ideal gas, assuming that every collision sticks with no barrier, on 15 sites a nm². It may react sooner. The adsorbate's atoms vibrate harmonically on a rigid slab, with imaginary modes and those under 50 cm⁻¹ raised to that, which understates the entropy of what is loosely bound.", "°C": [200, 300, 400], "rev-vdW-DF2_zero_point_change_on_adsorbing_eV": 0.04, "free_energy_of_adsorption_at_10_Pa_eV": {"rev-vdW-DF2": [0.31, 0.58, 0.85], "r²SCAN+rVV10": [0.18, 0.45, 0.72], "optB88-vdW": [0.2, 0.47, 0.74]}, "log10_rate_constant_per_s": {"rev-vdW-DF2": [7.1, 8.9, 10.1], "r²SCAN+rVV10": [5.7, 7.8, 9.1], "optB88-vdW": [5.9, 7.9, 9.3], "range": [1.4, 1.1, 1.0]}, "unbound_at_this_structure_or_too_weakly_bound_for_a_rate_in": ["RPBE"]}, "in_rev-vdW-DF2": {"bonded": "N to 1 Si", "bonds_to_the_slab_Å": {"N10–Si(s)": [2.11]}, "own_bonds_Å": {"C1–C5": 1.53, "C5–C7": 1.53, "C7–N10": 1.49, "N10–C11": 1.49, "N10–C15": 1.48, "C5–O19": 1.43, "O19–Si20": 1.66, "Si20–H21": 1.49, "Si20–H22": 1.49, "Si20–H23": 1.5}, "bader_charge_e": -0.03, "bader_charges_e": {"C1": 0.02, "C5": 0.52, "C7": 0.25, "N10": -1.1, "C11": 0.27, "C15": 0.27, "O19": -1.36, "Si20": 2.79}, "work_function_eV": {"clean": 4.74, "with_it": 3.77}, "largest_move_of_a_slab_atom_Å": 0.06, "wavenumbers_cm-1": "18 27 50 65 78 88 112 143 147 180 221 240 254 269 295 316 371 420 427 493 559 669 701 719 773 876 887 916 923 937 952 986 996 1053 1073 1085 1118 1151 1170 1223 1286 1304 1342 1353 1367 1382 1402 1415 1423 1428 1438 1444 1447 1451 2132 2147 2185 2902 2930 2937 2941 2945 2960 3007 3010 3020 3025 3029 3031", "poses_and_their_eV_above_it_on_the_structures_mesh": [["N to 1 Si", 0.0], ["N to 1 Si", 0.19], ["O to 1 Si", 0.42]], "structure_Å": "C1 0.00 0.00 4.18; H2 0.21 0.32 5.20; H3 -1.07 0.15 3.97; H4 0.57 0.64 3.48; C5 0.38 -1.47 4.01; H6 -0.29 -2.08 4.64; C7 0.21 -1.85 2.53; H8 1.05 -1.42 1.96; H9 -0.71 -1.39 2.14; N10 0.13 -3.29 2.17; C11 1.30 -4.08 2.64; H12 1.20 -5.10 2.26; H13 2.22 -3.63 2.24; H14 1.33 -4.08 3.74; C15 -1.12 -3.91 2.68; H16 -1.20 -4.93 2.28; H17 -1.98 -3.32 2.34; H18 -1.10 -3.96 3.78; O19 1.70 -1.74 4.49; Si20 3.13 -1.04 4.04; H21 4.14 -1.66 4.94; H22 3.12 0.44 4.22; H23 3.47 -1.34 2.61; Si(s) 0.11 -3.34 0.06"}, "doubts": ["Some of these results are doubtful; see the notes after them."], "notes_on_the_results": {"doubts": ["In DFT 2 of its 7 starts didn't stay whole, and the lowest of those became cyclo[CH(CH3)CH2N(CH3)2SiH3O]*, so this minimum may be a high and short-lived one, whose energy is no guide to how strongly the face binds it."]}, "run_times": ["a search for a fragment's poses with the learned potential PET-MAD (131 atoms): 3,324 s on 16 vCPUs (Intel Xeon).", "relaxations with a learned potential, and not DFT (131 atoms): 20 s on one shared H100.", "rev-vdW-DF2 relaxation of a slab, 8 runs (108 to 131 atoms): 33 to 715 s each on 16 vCPUs (AMD EPYC, Intel Xeon).", "rev-vdW-DF2 single point on a slab, with a search for lower electronic states, 3 runs (108 to 131 atoms): 26 to 346 s each on 16 vCPUs (AMD EPYC).", "r²SCAN+rVV10 single point on a slab, with a search for lower electronic states, 2 runs (108 to 131 atoms): 154 to 361 s each on 16 vCPUs (AMD EPYC, Intel Xeon).", "optB88-vdW single point on a slab, with a search for lower electronic states, 2 runs (108 to 131 atoms): 47 to 125 s each on 16 vCPUs (AMD EPYC, Intel Xeon).", "RPBE single point on a slab, with a search for lower electronic states, 2 runs (108 to 131 atoms): 34 to 56 s each on 16 vCPUs (AMD EPYC).", "rev-vdW-DF2 force constants of an adsorbate by finite differences in the DFT code, 4 runs (131 atoms): 644 to 1,295 s each on 16 vCPUs (AMD EPYC, Intel Xeon)."]}